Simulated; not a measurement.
{"formula": "Zr2Co", "space_group": "I4/mcm", "property": "Raman spectrum", "method": {"name": "harmonic modes at Γ, from force constants by displacements in r²SCAN", "program": "The DFT code, with our own scripts for the modes and their symmetries", "known_error": "In our tests on 8 metals, half of 23 measured Raman lines were met within 2.1%, but three were 13 to 15% off."}, "notes": ["The lines' areas aren't calculated.", "The magnetic order has less symmetry than the atoms, and the modes are averaged over its domains, so any splitting that it causes is left out.", "Scattering by magnons is left out.", "The k-points can move a metal's low modes far: in our tests a denser mesh raised one by half in one metal, and made a large imaginary one real in another.", "The remaining notes are on the crystal's structure and ground state.", "r²SCAN puts the magnetic metals Cr, Fe and Co too low in energy beside many of their compounds, so one that has been made can seem unstable, most of all where that element is among its competing phases.", "r²SCAN can give a metal moments that are too large, or that the real one lacks, and can choose the wrong order."], "caution": "Some of these results are doubtful; see the notes after them.", "structure": {"cell": {"a": 6.317, "c": 5.598}, "sites": [["Zr", "8h", 0.1752, 0.6752, 0], ["Co", "4a", 0, 0, 0.25]], "relaxed_in": "r²SCAN", "starting_structure": "a measured one from the Crystallography Open Database"}, "values": {"lines_allowed_by_symmetry": 5, "strongest_line_cm-1": null, "strongest_line_percent_of_area": null, "strongest_line_efficiency_1e-9_per_cm_per_sr": null, "total_efficiency_1e-9_per_cm_per_sr": null, "lines": [{"frequency_cm-1": 102, "symmetry": "B1g", "kinetic_energy_and_motion": "Zr 100%"}, {"frequency_cm-1": 164, "symmetry": "Eg", "kinetic_energy_and_motion": "Co 78%, Zr 22%"}, {"frequency_cm-1": 165, "symmetry": "A1g", "kinetic_energy_and_motion": "Zr 100%"}, {"frequency_cm-1": 178, "symmetry": "B2g", "kinetic_energy_and_motion": "Zr 100%"}, {"frequency_cm-1": 190, "symmetry": "Eg", "kinetic_energy_and_motion": "Zr 78%, Co 22%"}], "optical_modes_by_where_symmetry_allows_them": {"Raman": "A1g + B1g + B2g + 2Eg", "infrared": "A2u + 2Eu", "neither Raman nor infrared": "2A2g + B1u"}}, "ground_state": {"method": "r²SCAN", "program": "dft", "energy_above_hull_meV_per_atom": 46, "magnetic_order": "antiferromagnetic"}, "notes_on_the_results": {"notes": ["In r²SCAN the crystal has no gap, so any laser would be in resonance.", "A separate calculation of its harmonic spectrum, by frozen waves, found no imaginary mode at its own wavevectors.", "The remaining notes are on the crystal's structure and ground state.", "Learned potentials relaxed some other structures of this formula and put them higher, and DFT didn't calculate them, so one may still be lower.", "In its magnetic order, a distortion strains the crystal by up to 0.3%, which is averaged out in the structure that is given."]}, "run_times": {"this_property": ["r²SCAN finite-difference Γ-point phonons with their ground state (12 atoms, 384 k-points, spin-polarised): 23 min on 16 vCPUs (Intel Xeon)."]}}